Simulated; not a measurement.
{"reaction": "Sn(OiPr)4 + H2O → Sn(OH)(OiPr)3 + iPrOH", "what": "Exchange of OiPr in tetraisopropoxotin with H2O, in the gas", "ligands": {"OiPr": "isopropoxo", "OH": "hydroxo"}, "about": "Each species is calculated as one uncharged molecule in vacuum, in its lowest form found, whatever its form in a real solid, liquid or vapour. Molecules are chosen to fill series, and some have never been made.", "series": ["Exchange of OiPr in M(OiPr)4 with H2O, in the gas", "Exchange of X in SnX4 with H2O, in the gas", "Exchange of OiPr in Sn(OiPr)4 with a co-reactant, in the gas"], "method": {"program": "The DFT code, in Gaussian basis sets, with all electrons and scalar relativity (X2C).", "structures": "Shapes, conformers and spins were searched with the learned potential OrbMol-v2. The lowest few of each spin were then relaxed in PBE0-D3(BJ), which also gave the harmonic vibrations. That used x2c-TZVPPall on C and H, and the energies' basis on other atoms.", "energies": "Single points on those structures, each with a search for lower electronic states, in x2c-TZVPPall (quadruple zeta from K on) with added diffuse functions, and with no counterpoise correction. Open shells are unrestricted, and so is a singlet where that lowers it. Each species has the spin that is lowest in ωB97M-V, which is the main method. ωB97M(2) is a double hybrid.", "thermal_terms": "An ideal gas at 1 bar, of rigid rotors with PBE0-D3(BJ)'s unscaled harmonic vibrations. The entropy of modes under about 100 cm⁻¹ is damped by Grimme's formula. Only one conformer counts, so entropies and free energies of floppy molecules are rough. All the methods share these terms, and the spin–orbit shift.", "charges_and_bond_orders": "Intrinsic charges and spin populations come from the DFT code's own form of intrinsic atomic orbitals, and bond orders are Wiberg–Mayer indices in similar orbitals.", "spin_orbit_coupling": "Its shift is that of self-consistent two-component PBE0, in a triple-zeta basis with spin–orbit core potentials on heavy atoms. A light degenerate radical has its first-order lowering instead, and a free F, Cl or Br atom has its hydride's shift plus that lowering (an atom's from the DFT code's built-in PBE atom)."}, "check_against_measurements": "This reaction counts as unchecked, as the check had too few cases like it. On 30 measured exchange enthalpies (nearly all the mean, per ligand, of replacing all of a centre's halides, methyls or hydrides with HF or water), ωB97M-V is off by a mean of 5 kJ/mol (11%), and passes the marks that were set beforehand.", "check_of_the_search": "Of 139 random reactions that were searched again, with 2.5 times the effort and other random starts, 0 of 263 species and 2 of 32 saddles came out over 4 kJ/mol lower. The largest fall in a barrier was 41 kJ/mol (13%). The reaction enthalpies moved by a mean of 0.1 kJ/mol (0.04%). That leaves out 1 whose repeat hadn't ended.", "products_less_reactants": {"enthalpy_at_298_K_kJ_per_mol": {"ωB97M-V": 8.8, "PBE0-D3(BJ)": 6.8, "r²SCAN-D4": 6.2, "ωB97M(2)": 8.4}, "agreement": "The 4 values agree on its sign. They span 3 kJ/mol, or 30% of ωB97M-V's.", "its_parts_kJ_per_mol": {"ωB97M-V electronic energy": 7.9, "spin–orbit shift": 0.0, "PBE0-D3(BJ) zero-point energy": 4.4, "heating to 298 K": -3.4}, "PBE0-D3(BJ)_entropy_at_298_K_J_per_mol_K": 58, "ωB97M-V_Gibbs_energy_at_1_bar_kJ_per_mol": {"298 K": -9, "500 K": -23, "700 K": -37}, "D3(BJ)_dispersion's_part_of_PBE0's_value_kJ_per_mol": 14.9}, "barrier": {"path": "One step, in the reactant's spin, in which one molecule of the co-reactant binds to the centre, and passes a hydrogen to the leaving ligand's donor atom. No other mechanism was searched, and one may be faster. Any complex of the two reactants isn't calculated here. Where a Lewis acid meets a base such as NH3 or H2O, the barrier from their complex can be higher by 100 kJ/mol or more.", "search": "It's the lowest found in 48 tries with the learned potential OrbMol-v2, refined in PBE0-D3(BJ). Only the potential's own saddle, which lies close by, was followed downhill to both sides.", "check_against_measurements": "This kind of step is unchecked, as the check had no such case. A check on 9 measured activation energies (of β-hydride elimination from alkyls of B, Al and Ga, and of the decay of SiH4, Si2H6 and GeH4) missed its marks, as only 5 gave a saddle in PBE0. With ωB97M-V added for such saddles, 9 of the same cases give one, and ωB97M-V is off by a mean of 10 kJ/mol (6.3%), and most on Si2H6, whose saddle lies under its products. Its changes between like molecules are 83% off, and too few are clear for a verdict.", "notes": ["The saddle lies below the separate reactants, which first bind to each other.", "In enthalpy the saddle lies below the separate products, so parting those takes more than this barrier."], "from_the_separate_reactants_to_the_saddle_without_tunnelling": {"enthalpy_at_298_K_kJ_per_mol": {"ωB97M-V": -6.2, "PBE0-D3(BJ)": -10.1, "r²SCAN-D4": -21.7, "ωB97M(2)": -7.0}, "agreement": "The 4 values agree on its sign. They span 15 kJ/mol, or 251% of ωB97M-V's.", "its_parts_kJ_per_mol": {"ωB97M-V electronic energy": -1.7, "spin–orbit shift": 0.1, "PBE0-D3(BJ) zero-point energy": 0.4, "heating to 298 K": -4.9}, "PBE0-D3(BJ)_entropy_at_298_K_J_per_mol_K": -142, "ωB97M-V_Gibbs_energy_at_1_bar_kJ_per_mol": {"298 K": 36, "500 K": 66, "700 K": 95}, "D3(BJ)_dispersion's_part_of_PBE0's_value_kJ_per_mol": -1.6}, "saddle_in_PBE0-D3(BJ)": {"imaginary_wavenumber_cm⁻¹": 960, "breaking": [{"bond": "O–H", "length_Å": 1.243, "order": 0.39}, {"bond": "Sn–O", "length_Å": 2.122, "order": 0.43}], "forming": [{"bond": "O–H", "length_Å": 1.185, "order": 0.44}, {"bond": "Sn–O", "length_Å": 2.157, "order": 0.4}], "moving_hydrogen's_intrinsic_charge_e": 0.38, "centre's_intrinsic_charge_e": 1.8, "atoms_Å": "Sn 0.000 0.000 0.000; C 3.345 -1.927 1.660; C 1.946 -1.361 1.796; C 1.729 -0.707 3.147; O 1.766 -0.422 0.750; H 3.540 -2.676 2.431; H 3.484 -2.390 0.682; H 4.080 -1.125 1.762; H 1.226 -2.187 1.690; H 2.440 0.112 3.279; H 0.717 -0.306 3.221; H 1.878 -1.427 3.955; C 0.180 -4.014 -1.918; C 0.782 -2.705 -1.456; C 1.421 -1.923 -2.585; O -0.241 -1.944 -0.815; H 0.949 -4.657 -2.348; H -0.285 -4.537 -1.082; H -0.582 -3.837 -2.681; H 1.538 -2.904 -0.692; H 0.686 -1.691 -3.360; H 2.222 -2.504 -3.045; H 1.853 -0.988 -2.222; C -2.397 2.217 1.151; C -2.422 0.751 1.537; C -3.034 0.532 2.904; O -1.103 0.221 1.589; H -3.407 2.631 1.128; H -1.957 2.355 0.160; H -1.805 2.786 1.872; H -3.007 0.202 0.791; H -2.464 1.072 3.663; H -4.066 0.889 2.925; H -3.028 -0.528 3.159; C 1.547 3.059 0.363; C 1.714 2.242 -0.903; C 1.955 3.115 -2.116; O 0.545 1.476 -1.169; H 1.396 2.409 1.229; H 0.687 3.726 0.272; H 2.437 3.663 0.557; H 2.568 1.567 -0.771; H 1.114 3.795 -2.264; H 2.863 3.709 -1.991; H 2.063 2.502 -3.012; O -1.629 -0.224 -1.395; H -1.040 -1.318 -1.427; H -1.453 0.348 -2.146"}}, "rates": {"method": "Transition-state theory for this one path, with no tunnelling or recrossing, for a free precursor molecule in 100 Pa of the co-reactant. It's capped where the step or its reverse would outrun the collisions of hard spheres 5 Å across. Where the two bind by over about 90 kJ/mol, most of the precursor can be held as their complex, and reacts more slowly than this. It's the forward rate alone, in the high-pressure limit, so a small molecule at a reactor's pressure can be far slower, and a surface far faster. The rates aren't checked against measurements, and an error of 10 kJ/mol changes one 8-fold at 300 °C. The methods share their entropies, whose error can be tenfold too, and isn't in the spread.", "200 °C": {"log10_of_the_rate_per_s": {"ωB97M-V": 3.2, "PBE0-D3(BJ)": 3.6, "r²SCAN-D4": 4.9, "ωB97M(2)": 3.3}, "spread_across_methods_in_powers_of_ten": 1.7, "in_ωB97M-V": {"set_by": "the saddle", "ΔH_kJ_per_mol": -6, "log10_of_the_prefactor_of_exp(−ΔH/RT)_per_s": 2.5}}, "300 °C": {"log10_of_the_rate_per_s": {"ωB97M-V": 3.1, "PBE0-D3(BJ)": 3.5, "r²SCAN-D4": 4.5, "ωB97M(2)": 3.2}, "spread_across_methods_in_powers_of_ten": 1.4, "in_ωB97M-V": {"set_by": "the saddle", "ΔH_kJ_per_mol": -6, "log10_of_the_prefactor_of_exp(−ΔH/RT)_per_s": 2.6}}, "400 °C": {"log10_of_the_rate_per_s": {"ωB97M-V": 3.1, "PBE0-D3(BJ)": 3.4, "r²SCAN-D4": 4.3, "ωB97M(2)": 3.2}, "spread_across_methods_in_powers_of_ten": 1.2, "in_ωB97M-V": {"set_by": "the saddle", "ΔH_kJ_per_mol": -5, "log10_of_the_prefactor_of_exp(−ΔH/RT)_per_s": 2.7}}}, "species": [{"species": "Sn(OiPr)4", "name": "tetraisopropoxotin", "formula": "C12H28O4Sn", "spin": "singlet", "starts_relaxed": {"by the learned potential": 88, "by DFT, until clearly higher": 2}, "in_PBE0-D3(BJ)": {"bonds_to_the_centre": [{"ligand": "OiPr", "count": 4, "distances_Å": {"Sn–O": 1.952}, "bond_order": 0.73, "relaxed_force_constant_N_per_m": 317, "ligand's_intrinsic_charge_e": -0.44}], "angles_degrees": {"O–Sn–O": [107, 108, 114]}, "centre's_charge_e": {"intrinsic": 1.76, "Bader": 2.45}, "dipole_moment_D": 0.01, "highest_filled_level_eV": -7.6, "orbital_gap_eV": 6.78, "zero_point_energy_kJ_per_mol": 1030.3, "entropy_at_298_K_J_per_mol_K": 669, "strongest_harmonic_infrared_bands_[cm⁻¹,km/mol]": [[576, 154], [998, 400], [1163, 468], [1195, 173], [3125, 198]], "atoms_Å": "Sn 0.000 0.000 0.000; C 1.645 0.549 3.178; C 1.810 -0.656 2.273; C 0.844 -1.770 2.626; O 1.706 -0.277 0.907; H 1.819 0.277 4.222; H 2.358 1.328 2.904; H 0.634 0.953 3.090; H 2.833 -1.039 2.376; H -0.190 -1.415 2.571; H 0.958 -2.614 1.943; H 1.014 -2.124 3.645; C -1.121 -1.737 -2.969; C -0.489 -2.365 -1.743; C 1.016 -2.486 -1.875; O -0.862 -1.656 -0.568; H -0.914 -2.333 -3.861; H -2.203 -1.670 -2.846; H -0.725 -0.730 -3.126; H -0.907 -3.369 -1.603; H 1.468 -1.504 -2.053; H 1.281 -3.124 -2.720; H 1.453 -2.910 -0.970; C -3.219 -0.406 1.608; C -2.613 0.894 1.116; C -3.030 1.216 -0.305; O -1.200 0.877 1.265; H -4.310 -0.359 1.585; H -2.906 -0.606 2.634; H -2.896 -1.237 0.976; H -2.948 1.709 1.769; H -2.746 0.405 -0.983; H -4.114 1.334 -0.374; H -2.559 2.138 -0.649; C 2.696 1.602 -1.801; C 1.284 2.129 -1.638; C 1.150 3.038 -0.433; O 0.351 1.058 -1.602; H 2.761 0.958 -2.679; H 2.989 1.024 -0.921; H 3.405 2.424 -1.925; H 1.014 2.700 -2.535; H 1.449 2.513 0.481; H 1.796 3.913 -0.531; H 0.121 3.380 -0.315"}}, {"species": "H2O", "name": "water", "formula": "H2O", "smiles": "O", "spin": "singlet"}, {"species": "Sn(OH)(OiPr)3", "name": "hydroxotriisopropoxotin", "formula": "C9H22O4Sn", "spin": "singlet", "starts_relaxed": {"by the learned potential": 68, "by DFT, until clearly higher": 2}, "in_PBE0-D3(BJ)": {"bonds_to_the_centre": [{"ligand": "OH", "count": 1, "distances_Å": {"Sn–O": 1.955}, "bond_order": 0.73, "relaxed_force_constant_N_per_m": 331, "ligand's_intrinsic_charge_e": -0.47}, {"ligand": "OiPr", "count": 3, "distances_Å": {"Sn–O": 1.948}, "bond_order": 0.74, "relaxed_force_constant_N_per_m": 322, "ligand's_intrinsic_charge_e": -0.44}], "angles_degrees": {"O–Sn–O": [103, 108, 109, 113, 115]}, "centre's_charge_e": {"intrinsic": 1.79, "Bader": 2.45}, "dipole_moment_D": 0.8, "highest_filled_level_eV": -7.75, "orbital_gap_eV": 6.67, "zero_point_energy_kJ_per_mol": 807.4, "entropy_at_298_K_J_per_mol_K": 612, "strongest_harmonic_infrared_bands_[cm⁻¹,km/mol]": [[579, 107], [998, 288], [1162, 334], [1195, 134], [3133, 113]], "atoms_Å": "Sn 0.000 0.000 0.000; O -1.856 0.161 -0.594; H -2.200 1.040 -0.420; C 1.510 -2.773 1.763; C 0.154 -2.156 2.044; C -0.960 -2.850 1.285; O 0.176 -0.758 1.786; H 1.744 -2.703 0.698; H 1.525 -3.826 2.051; H 2.286 -2.252 2.326; H -0.056 -2.234 3.117; H -1.919 -2.366 1.474; H -0.760 -2.830 0.208; H -1.037 -3.899 1.580; C 0.718 0.239 -3.204; C 0.758 -1.165 -2.634; C -0.486 -1.959 -2.983; O 0.975 -1.160 -1.229; H 0.661 0.213 -4.294; H 1.608 0.800 -2.918; H -0.165 0.777 -2.844; H 1.634 -1.681 -3.044; H -1.377 -1.467 -2.585; H -0.424 -2.964 -2.561; H -0.598 -2.048 -4.065; C 2.925 1.349 0.617; C 1.740 2.274 0.812; C 1.380 2.438 2.276; O 0.611 1.849 0.060; H 3.813 1.743 1.113; H 2.720 0.363 1.050; H 3.149 1.223 -0.443; H 1.993 3.257 0.396; H 1.122 1.471 2.714; H 0.526 3.108 2.382; H 2.219 2.858 2.836"}}, {"species": "iPrOH", "name": "isopropanol", "formula": "C3H8O", "smiles": "CC(C)O", "spin": "singlet"}], "run_times": ["search over shapes, conformers and spins, with the learned potential OrbMol-v2, 4 runs (3 to 45 atoms): 13 to 1,500 s each on 4 vCPUs (AMD EPYC).", "PBE0-D3(BJ) relaxations and vibrations, in the DFT code, 2 runs (36 to 45 atoms): 489 to 1,113 s each on 16 vCPUs (AMD EPYC).", "single points in four functionals, with PBE0's charges and bond orders, in the DFT code, 2 runs (36 to 45 atoms): 242 to 441 s each on 16 vCPUs (AMD EPYC).", "PBE0-D3(BJ) relaxations and vibrations, in the DFT code, 2 runs (3 to 12 atoms): 7 to 21 s each on 4 vCPUs (AMD EPYC).", "single points in four functionals, with PBE0's charges and bond orders, in the DFT code, 2 runs (3 to 12 atoms): 13 to 40 s each on 4 vCPUs (AMD EPYC).", "PBE0 single points without and with spin–orbit coupling, in the DFT code, 3 runs (36 to 48 atoms): 31 to 52 s each on 16 vCPUs (AMD EPYC).", "PBE0 single points without and with spin–orbit coupling, in the DFT code, 2 runs (3 to 12 atoms): 3 to 5 s each on 4 vCPUs (AMD EPYC).", "search for the saddle point, with the learned potential OrbMol-v2 (48 atoms): 4,335 s on 4 vCPUs (AMD EPYC).", "PBE0-D3(BJ) saddle search and vibrations, in the DFT code (48 atoms): 561 s on 32 vCPUs (Intel Xeon).", "single points in four functionals, with PBE0's charges and bond orders, in the DFT code (48 atoms): 342 s on 32 vCPUs (AMD EPYC)."]}